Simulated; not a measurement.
{"formula": "Mg2Pb", "space_group": "Fm-3m", "property": "sound speeds, the Debye temperature, and rough estimates of the thermal conductivity", "method": {"name": "Christoffel's equation for sound, starting from the crystal as relaxed in vdW-DF3-opt2", "program": "VASP 6.6.1", "run_in": "vdW-DF3-opt2", "by_quantity": ["Debye temperature, longitudinal speed of sound, transverse speed of sound: vdW-DF3-opt2, from the elastic constants"], "in_general": "The elastic constants, from strained cells in the ground state's own method, give the speeds and the Debye temperature. Cahill's model gives the conductivity of a glass, and Slack's formula a rough one for the crystal, with no scattering calculated and the anharmonicity guessed from Poisson's ratio. In our test on 51 measured crystals, with r²SCAN's elastic constants, Slack's was typically off by a factor of 2.6, either way. The ground state's own program gives the stresses. Our own scripts fit the elastic constants to them, and apply the published formulas."}, "structure": {"cell": {"a": 6.867}, "sites": [["Mg", "8c", 0.25, 0.25, 0.25], ["Pb", "4a", 0, 0, 0]], "relaxed_in": "vdW-DF3-opt2", "starting_structure": "a measured one from the Crystallography Open Database"}, "values": {"longitudinal_sound_speed_of_a_polycrystal_in_km/s": 3.62, "shear_sound_speed_of_a_polycrystal_in_km/s": 2.14, "Debye_mean_of_the_sound_speeds_in_km/s": 2.37, "highest_sound_speed_in_any_direction_in_km/s": 3.74, "lowest_sound_speed_in_any_direction_in_km/s": 1.94, "acoustic_impedance_of_a_polycrystal_in_MRayl": 19.0, "Debye_temperature_from_the_elastic_constants_in_K": 235, "least_lattice_thermal_conductivity_at_300_K_by_Cahill's_model_in_W/(m_K)": 0.47, "lattice_thermal_conductivity_at_300_K_by_Slack's_formula_in_W/(m_K)": null}, "notes_on_the_results": {"notes": ["Sound, from the elastic constants by VASP's vdW-DF3-opt2: in a polycrystal 3.62 km/s lengthwise and 2.14 in shear, from a bulk modulus of 36.4 GPa, a shear modulus of 24.1 GPa and a density of 5.25 g/cm³. Its acoustic impedance is 19.0 MRayl.", "The three waves' speeds in km/s are 3.46, 2.29 and 2.29 along a. Over all directions they range from 1.94 to 3.74.", "Debye temperature: 235 K, from a mean speed of 2.37 km/s, which is over the single crystal's directions and weights the slowest waves most.", "Cahill's model gives 0.47 W/(m K) at 300 K for the conductivity that its lattice would have as a glass, which is roughly the least that it could have.", "In vdW-DF3-opt2 it is a metal, whose electrons carry and scatter heat, so Slack's estimate is left out."]}, "run_times": {"this_calculation": ["The learned potential PET-OMat, finite-difference Hessian to precondition DFT's relaxation, 2 runs (3 atoms): 9 s each on 4 vCPUs (AMD EPYC).", "VASP, vdW-DF3-opt2 relaxation in a fixed cell for the elastic constants, 2 runs (3 atoms, 15×15×15 k-mesh, 3 steps): 3.9 to 8.4 min each on 16 vCPUs (AMD EPYC).", "Together these used 3.3 vCPU-hours."]}}